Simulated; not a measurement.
{"formula": "Zr6Ga3C2N", "space_group": "C2/m", "property": "electric field gradients and quadrupole couplings", "method": {"name": "r²SCAN", "program": "dft", "known_error": "In our tests on 74 crystals, 83 quadrupole couplings of various elements lay typically 10% from the measured ones, and within 25% four times in five, though small ones can be far off."}, "notes": ["The gradients are for atoms at rest. Vzz is the tensor's principal value of largest size. A coupling is the size of eQVzz/h, for the isotope's tabulated quadrupole moment Q (Stone, IAEA, INDC(NDS)-0833, 2021). A site's number counts its element's sites in the structure's order.", "At Zr1, Zr2, C and N, a coarser mesh of k-points may change the gradient by up to a quarter, or by 0.04 × 10²¹ V/m² where it is small."], "values": {"sites": {"Zr1": {"Vzz_1e21_V_per_m2": 4.46, "asymmetry": 0.66, "isotope": "91Zr", "quadrupole_coupling_size_MHz": 19.0, "highest_NQR_line_MHz": 5.31}, "Zr2": {"Vzz_1e21_V_per_m2": 4.43, "asymmetry": 0.66, "isotope": "91Zr", "quadrupole_coupling_size_MHz": 18.9, "highest_NQR_line_MHz": 5.28}, "Ga1": {"Vzz_1e21_V_per_m2": -17.5, "asymmetry": 0.03, "Vzz_axis": "at 41° to its shortest bond (to Zr)", "isotope": "69Ga", "quadrupole_coupling_size_MHz": 72.4, "highest_NQR_line_MHz": 36.2}, "Ga2": {"Vzz_1e21_V_per_m2": -17.5, "asymmetry": 0.02, "Vzz_axis": "at 41° to its shortest bond (to Zr)", "isotope": "69Ga", "quadrupole_coupling_size_MHz": 72.4, "highest_NQR_line_MHz": 36.2}, "C": {"Vzz_1e21_V_per_m2": -0.09, "asymmetry": 0.17}, "N": {"Vzz_1e21_V_per_m2": -0.15, "asymmetry": 0.14, "isotope": "14N", "quadrupole_coupling_size_MHz": 0.074, "highest_NQR_line_MHz": 0.058}}}, "structure": {"cell": {"a": 5.743, "b": 9.955, "c": 7.219, "beta": 105.46}, "sites": [["Zr", "4i", 0.2283, 0, 0.6814], ["Zr", "8j", 0.2271, 0.3337, 0.6813], ["Ga", "2a", 0, 0, 0], ["Ga", "4g", 0, 0.3321, 0], ["C", "4h", 0, 0.1667, 0.5], ["N", "2d", 0, 0.5, 0.5]], "relaxed_in": "r²SCAN", "starting_structure": "a calculated one from the Alexandria database"}, "ground_state": {"method": "r²SCAN", "program": "dft", "energy_above_hull_meV_per_atom": 71, "magnetic_order": "none"}, "notes_on_the_results": {"notes": ["By Löwdin's projections, Ga1's p orbital along the axis of Vzz holds 1.07 electrons, and the two across it 0.65 each on average; Ga2's p orbital along the axis of Vzz holds 1.07 electrons, and the two across it 0.65 each on average. These counts move charge from anions to cations, so they compare only between sites with like neighbours, and to about 0.03 electron. In our tests such counts followed large changes of a gradient, but not always those of about 10%."]}, "run_times": {"this_property": ["r²SCAN single point with electric field gradients, 2 runs (12 atoms): 15 s (450 k-points) and 22 s (968 k-points) on 16 vCPUs (AMD EPYC).", "r²SCAN single point (12 atoms, 450 k-points): 17 s on 16 vCPUs (Intel Xeon).", "Together these used 14 vCPU-minutes."]}}